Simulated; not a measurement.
{"formula": "Ni3InSn5", "space_group": "P6/mmm", "property": "orbital make-up of the electronic states", "method": {"name": "r²SCAN, with Löwdin's projections of the states", "program": "our DFT code", "known_error": "In our tests on 61 crystals, our DFT code and VASP agreed within 0.05 eV on a centre and 1 point on a share nine times in ten, but another choice of orbitals often changes a share by 10 to 60% of itself, and typically moves a centre by 0.1 eV, or by 0.3 for an early metal's d and 0.7 for a metal's p."}, "notes": ["Our DFT code projects the states on free atoms' orbitals, made orthogonal by Löwdin's method, and our own script averages over energy, so counts and shares are approximate.", "A shell's centre is the mean energy of the middle 80% of its filled states, over all its element's atoms, and its marks are the means around their 10% and 90% points. Its count includes its share of the bonds, so a formally empty shell has one too.", "Energies are from the Fermi level, and states are counted down to −12 eV, or −17 for In 5s, In 5p, Sn 5s and Sn 5p. A shell may have gaps between its marks, so its centre is a mean and needn't be a level. Weight in a distant band can pull a mark far out, and the centre too.", "Densities of states are of both spins, and are converged to about 5%, except beside narrow peaks and in dips. Those at the Fermi level are averaged over about 0.1 eV, so beside a steep edge they take in its tail.", "The rest of the states lies in shells that aren't named, such as most elements' outer s, or in no orbital, as between the atoms. Most metals' empty p shells aren't projected on, so their neighbours' counts and shares take in part of that weight.", "These states are calculated without spin–orbit coupling, which would split In 5p and Sn 5p.", "The remaining notes are on the crystal's structure and ground state.", "r²SCAN puts grey tin, the reference for Sn, about 0.1 eV per atom too far below white tin, the metal (against the real difference in Mehl et al., arXiv:2010.07168). So a metal's formation energy can be about 0.1 eV too high for each Sn atom, as our fit to measured intermetallics also finds, with a wide scatter. That changes its energy above the hull only where elemental Sn is a competing phase."], "values": {"filled_shells": {"Ni 3d": {"electrons_per_atom": 8.9, "centre_eV": -2.05, "lower_mark_eV": -3.6, "upper_mark_eV": -0.9}, "In 5s": {"electrons_per_atom": 1.6, "centre_eV": -4.25, "lower_mark_eV": -7.3, "upper_mark_eV": -1.5}, "In 5p": {"electrons_per_atom": 1.4, "centre_eV": -4.02, "lower_mark_eV": -9.8, "upper_mark_eV": -0.5}, "Sn 5s": {"electrons_per_atom": 1.5, "centre_eV": -7.39, "lower_mark_eV": -10.3, "upper_mark_eV": -2.4}, "Sn 5p": {"electrons_per_atom": 2.6, "centre_eV": -3.61, "lower_mark_eV": -8.0, "upper_mark_eV": -0.8}}, "states_at_the_fermi_level_per_eV_per_atom": 0.62, "mean_states_per_eV_per_atom_in_ranges_from_the_fermi_level": {"−1.5 to 0 eV": 0.93, "−0.3 to 0 eV": 0.58, "0 to 0.3 eV": 0.56, "0 to 1.5 eV": 0.47}, "shares_at_the_fermi_level_percent": {"Sn 5p": 41, "Ni 3d": 36, "Sn 5s": 11, "In 5p": 7, "In 5s": 2, "the rest": 4}, "states_at_the_fermi_level_per_eV_per_atom_of_its_element": {"Ni 3d": 0.66, "In 5s": 0.11, "In 5p": 0.39, "Sn 5s": 0.12, "Sn 5p": 0.45}}, "structure": {"cell": {"a": 5.186, "c": 7.989}, "sites": [["Ni", "3f", 0.5, 0, 0], ["In", "1b", 0, 0, 0.5], ["Sn", "1a", 0, 0, 0], ["Sn", "4h", "1/3", "2/3", 0.2797]], "relaxed_in": "r²SCAN", "starting_structure": "a calculated one from the Open Quantum Materials Database"}, "ground_state": {"method": "r²SCAN", "program": "our DFT code", "energy_above_hull_meV_per_atom": 124, "magnetic_order": "none"}, "notes_on_the_results": {"notes": ["Within 1.5 eV of the Fermi level the density of states, per eV and atom and averaged over about 0.1 eV, is highest (2.18) at −1.25 eV. It stays above half of that from −1.58 to −1.07 eV, which reaches beyond those 1.5 eV. Within 1.5 eV of the Fermi level it is lowest (0.43) at the upper end of that range."]}, "run_times": {"this_property": ["Our DFT code, r²SCAN single point with density of states (9 atoms, 320 k-points, 2,025-point k-mesh for the density of states): 20 s on 16 vCPUs (Intel Xeon)."]}}